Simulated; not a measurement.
{"formula": "ZnCr2O4", "space_group": "Fd-3m", "property": "refractive index and optical absorption", "method": {"name": "r²SCAN+U by independent particles, moved to HSE06's gap, without excitons, local fields, phonons or spin–orbit coupling", "program": "dft", "known_error": "We have no test on magnets, and in our tests on 54 other crystals with direct gaps over 1.2 eV, it missed the refractive index measured below the gap by 3% on average."}, "notes": ["In a magnet one shift for all transitions is crude, and those within an ion's own shell, which colour many such crystals, are missing. Its magnetic order, with its orbitals, has less symmetry than the given structure, and so adds to any difference between polarisations. Domains, or warmth, would average that part out.", "The onsets share the error of HSE06's gap. In our tests on 44 magnetic insulators of 3d metals, HSE06 missed the measured gap, mostly an edge of absorption, by 0.7 eV on average, and was usually too wide.", "The remaining notes are on the crystal's structure and ground state.", "In our tests on oxides, the gap in r²SCAN with a U missed measured ones by 0.5 eV on average, and was about as often too wide as too narrow.", "r²SCAN+U can choose the wrong magnetic order, or give one to a crystal that really has none."], "caution": "Some of these results are doubtful; see the notes after them.", "structure": {"origin_choice": 2, "cell": {"a": 8.33}, "sites": [["Zn", "8a", 0.125, 0.125, 0.125], ["Cr", "16d", 0.5, 0.5, 0.5], ["O", "32e", 0.2612, 0.2612, 0.2612]], "relaxed_in": "r²SCAN+U (U = 1 eV on Cr)", "starting_structure": "a calculated one from the Open Quantum Materials Database"}, "values": {"refractive_index_at_long_wavelengths": 2.07, "electronic_permittivity": 4.26, "refractive_index_at_589_nm": 2.11, "abbe_number": 33, "onset_of_direct_absorption_at_1_per_μm_eV": 4.97, "onset_above_band_gap_eV": 0.38, "onset_of_direct_absorption_at_10_per_μm_eV": 5.21, "direct_absorption_at_589_nm_per_μm": 0, "efficiency_of_an_ideal_solar_cell_0.5_μm_thick_by_direct_absorption_percent": 0.0}, "ground_state": {"method": "r²SCAN+U", "program": "dft", "energy_above_hull_meV_per_atom": 0, "magnetic_order": "antiferromagnetic"}, "notes_on_the_results": {"notes": ["Every transition is moved up by 1.50 eV, which makes the least direct gap 4.59 eV, as in HSE06. That is also its band gap.", "The transition across r²SCAN+U's least direct gap is forbidden or nearly so: its Kane energy 2|p|²/m is under 0.01 eV. The first transition at that point whose mean Kane energy is 1 eV or more lies 2.23 eV higher.", "Direct absorption that is under 1 per μm, but can still matter in a thick piece, begins at the least direct gap of 4.59 eV.", "Some polarisation reaches 1 per μm at 4.95 eV, and at 5.06 eV all of them do, a spread of 0.12 eV.", "Up to 12 eV, the mean ε₂, smoothed by 0.1 eV, has peaks of 2.4 at 5.9 eV, 7.9 at 7.6 eV and 6.7 at 9.2 eV.", "The order of its spins splits polarisations that the given structure makes alike, so the spread of the onsets is unsure, and the birefringence may owe something to that order.", "The remaining notes are on the crystal's structure and ground state.", "The crystal's relaxation began in space group I4_1/amd with 14 atoms in the primitive cell, and ended within 0.03 Å of the higher symmetry of space group Fd-3m.", "Learned potentials relaxed some other structures of this formula and put them higher, and DFT didn't calculate them, so one may still be lower.", "In its magnetic order, a distortion strains the crystal by up to 0.2% and shifts atoms by up to 0.01 Å, which is averaged out in the structure that is given."]}, "run_times": {"this_property": ["HSE06 single point (28 atoms, 32 k-points, spin-polarised): 41 s on 16 vCPUs (AMD EPYC).", "r²SCAN+U single point with independent-particle optics, 2 runs (28 atoms, 150 k-points, spin-polarised): 94 s (1 k-point for the optics, 80 empty bands) and 25 min (110 empty bands, k·p interpolation between the k-points) on 16 vCPUs.", "Together these used 7.2 vCPU-hours."]}}